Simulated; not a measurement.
{"formula": "HfCoGe", "space_group": "P-62m", "property": "relaxed structure and formation energy", "method": {"name": "r²SCAN", "program": "dft", "known_error": "On magnetic metals in our tests, it missed measured formation enthalpies by 0.08 eV per atom and volumes by 2% on average. Its competing phases and elements may have used any of our builds. Put on one zero, their energies agreed within 0.13 meV per atom in nine of ten, but about one magnetic run in fifty ended in another state."}, "notes": ["A learned potential took the relaxation's first steps, and DFT finished it. No distortion of lower symmetry was looked for, except any that an order of spins or orbitals brings, so the crystal may be unstable against one.", "The values with spin–orbit coupling rest on a further run, with no atom moved and the spins started along c. All the others leave it out.", "The hull is built from a list of measured and predicted phases of these elements, in the same method. Most of those were relaxed by a learned potential and then loosely by DFT, which in a few left the potential's cell as it was.", "In our tests the cohesive energies of 22 transition metals missed by 0.4 eV per atom on average, and a compound carries its elements' errors in proportion.", "A label such as Co1 counts that element's sites, in the structure's order.", "The formation energy is relative to hcp Hf, ferromagnetic fcc Co (lower in r²SCAN than its usual form) and diamond Ge.", "r²SCAN puts the magnetic metals Cr, Fe and Co too low in energy beside many of their compounds, so one that has been made can seem unstable, most of all where that element is among its competing phases. In our tests, the formation energies of CoSb, Co₂P, Zr₂Co, HfCo₂, FeGe, FeSi and Cr₃Si lay about 0.1 to 0.2 eV per atom above measured ones, but those of Pt's alloys with Cr or Fe (CrPt₃, FePt, FePt₃ and Fe₃Pt) lay about as far below.", "r²SCAN can give a metal moments that are too large, or that the real one lacks, and can choose the wrong order."], "caution": "Some of these results are doubtful; see the notes after them.", "structure": {"cell": {"a": 6.701, "c": 3.46}, "sites": [["Hf", "3f", 0.3946, 0, 0], ["Co", "1a", 0, 0, 0], ["Co", "2d", "1/3", "2/3", 0.5], ["Ge", "3g", 0.7381, 0, 0.5]], "relaxed_in": "r²SCAN", "before_relaxation": {"source": "a calculated one from the Alexandria database", "space_group": "P-62m", "cell": {"a": 6.718, "c": 3.492}, "sites": [["Hf", "3f", 0.3983, 0, 0], ["Co", "1a", 0, 0, 0], ["Co", "2d", "1/3", "2/3", 0.5], ["Ge", "3g", 0.738, 0, 0.5]]}}, "values": {"formation_energy_eV_per_atom": -0.573, "energy_above_hull_meV_per_atom": 57, "cohesive_energy_eV_per_atom": 5.56, "band_gap_eV": 0.0, "states_at_fermi_level_per_eV_per_atom": 0.05, "unenhanced_sommerfeld_coefficient_mJ_per_K2_per_mol_of_atoms": 0.12, "density_g_per_cm3": 11.48, "volume_Å3_per_atom": 14.95, "magnetic_order": "antiferromagnetic", "kind_of_order_is_decided_in_this_method": true, "net_moment_μB_per_formula_unit": 0.0, "formation_energy_with_spin_orbit_eV_per_atom": -0.575, "band_gap_with_spin_orbit_eV": 0.0, "states_at_fermi_level_with_spin_orbit_per_eV_per_atom": 0.05, "dimensions_of_bonding": 3, "is_polar": false, "nearest_neighbours_Å": {"Co–Ge": 2.46, "Hf–Co": 2.64}, "neighbours": {"Hf": "5 Co (1 at 2.64 and 4 at 2.69 Å), 6 Ge (2 at 2.88 and 4 at 2.90 Å) and 6 Hf (2 at 3.46 and 4 at 3.57 Å)", "Co1": "6 Ge at 2.46 Å and 3 Hf at 2.64 Å", "Co2": "3 Ge at 2.51 Å and 6 Hf at 2.69 Å", "Ge": "4 Co (2 at 2.46 and 2 at 2.51 Å) and 6 Hf (2 at 2.88 and 4 at 2.90 Å)"}, "shortest_distances_of_other_pairs_Å": {"Ge–Ge": 3.04, "Co–Co": 3.46}, "lowest_mixture_of_other_formulas": [{"formula": "Hf3Co2Ge3", "space_group": "Cmcm", "share_of_atoms": 0.667, "formation_energy_eV_per_atom": -0.616, "structure_is_by_analogy": true}, {"formula": "Co2HfGe", "space_group": "Fm-3m", "share_of_atoms": 0.333, "formation_energy_eV_per_atom": -0.433, "structure_is_by_analogy": true}], "energy_above_that_mixture_meV_per_atom": -18}, "notes_on_the_results": {"notes": ["The states at the Fermi level are averaged over about 0.1 eV. Its bands overlap so little that this average may be what gives it most of them, so they and the Sommerfeld coefficient are only rough.", "The crystal lies 57 meV per atom above another structure of this formula, one from the Materials Project in space group Pnma. That structure has a formation energy of −0.630 eV per atom and 15.1 Å³ per atom, and is listed with 12 atoms in its primitive cell. On its own mesh of k-points, that structure's gap is zero in r²SCAN. The Materials Project or the COD lists a sample in that space group.", "In its magnetic order, a distortion shifts atoms by up to 0.02 Å, which is averaged out in the structure that is given.", "It has no gap, as the valence and conduction bands overlap, by at least 0.16 eV.", "With spin–orbit coupling it has no gap, as the valence and conduction bands overlap by at least 0.16 eV. Without it there is none, as they overlap by at least 0.16 eV. The two overlaps come from different k-points, so a change in them needn't all be the coupling's."]}, "run_times": {"relaxation_and_ground_state": ["The learned potential PET-OMat, first guess at the structure, which DFT may not use (9 atoms): 7 s on 4 vCPUs (Intel Xeon).", "r²SCAN single point, 8 runs (9 atoms): from 15 s (396 k-points, light settings) to 75 s (896 k-points, spin-polarised) on 4 vCPUs (Intel Xeon), summing to 4.3 min.", "r²SCAN single point, 11 runs (spin-polarised): from 15 s (9 atoms, 1,024 k-points) to 3.4 min (36 atoms, 256 k-points) on 16 vCPUs, summing to 12 min.", "r²SCAN relaxation, 4 runs (spin-polarised): from 33 s (9 atoms, 396 k-points, 5 steps) to 3.6 min (36 atoms, 108 k-points, 5 steps) on 16 vCPUs (Intel Xeon), summing to 5.5 min.", "r²SCAN relaxation (9 atoms, 396 k-points, 5 steps): 32 s on 4 vCPUs (Intel Xeon).", "r²SCAN single point with band energies, 3 runs (36 atoms, 256 k-points, spin-polarised): from 2.0 min (bands at 12 k-points) to 4.9 min (bands at 18 k-points) on 16 vCPUs, summing to 12 min.", "r²SCAN single point with density of states (36 atoms, 75 k-points, 600-point k-mesh for the density of states, spin-polarised): 3.0 min on 16 vCPUs (Intel Xeon).", "r²SCAN+SOC single point with density of states (36 atoms, 75 k-points, 600-point k-mesh for the density of states): 8.1 min on 16 vCPUs (Intel Xeon).", "r²SCAN+SOC single point with band energies (36 atoms, 75 k-points, bands at 10 k-points): 4.3 min on 16 vCPUs (Intel Xeon).", "Together these used 12 vCPU-hours."]}}